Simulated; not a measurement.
{"material": "amorphous Ti₅₄Nb₂₆W₂₀ oxide", "family": "optical oxide films and glasses", "design": {"base": "Ti", "second": "Nb", "second_percent": 26, "third": "W", "third_percent": 20, "fourth": null, "fourth_percent": 0}, "nominal_atomic_percent": {"Nb": 7.81, "O": 69.97, "Ti": 16.22, "W": 6.01}, "method": "The learned potential PET-MAD-S 1.6 cooled 6 melts of about 101 atoms (starting temperature 3300 to 4000 K) at 72 to 89 K/ps, with its pressure corrected to DFT's, to 45% of their starting temperature, and then to 300 K in a few ps. r²SCAN+rVV10 then relaxed each glass's atoms and volume at 0 K. Springs kept the hot anions from pairing. So fast a quench leaves more disorder than a real glass has, and the composition may really crystallise or unmix. VASP then calculated the cells in r²SCAN+rVV10 at one k-point, without spin. A cell counts as relaxed if no force is over 0.15 eV/Å. A learned potential proposes how the ions follow a strain or a field, and directions in which it slides are pinned. That can leave one cell's modulus a fifth too high. The moduli are Voigt's averages, an upper bound. Neighbours are counted within 1.32 times the cation's usual distance to its three nearest anions, and their means are over the cations. The mean bond length averages each kind of bond's median. The formation energy is from the elements' crystals and molecules, whose runs had their own cutoff and k-meshes, with no correction. The electrons' responses are plain r²SCAN's. The spectrum is of independent electrons on a finer mesh, with the empty bands raised by HSE06's shift. Tauc's line is fitted where α is 30,000 to 200,000 per cm, and no gap is given where it ends well below the cells' lowest transitions. The index is at 633 nm, from ε∞ in a finite field, with that spectrum's dispersion.", "check_against_measurements": {"summary": "Against measurements on dense films and bulk glasses of oxides and oxynitrides, this method's mean error, and its root-mean-square error in a change, were: density 1% low and 5% (45 cases); Young's modulus 18% low and 21% (29 cases); index 1% high and 3% (34 cases); dielectric constant κ 3% low and 37% (76 cases); Tauc gap 13% low and 23% (31 cases, and 1 with no value). Over amorphous materials of all sorts, they were 1% high and 2% for 50 bond lengths, and 1% high and 13% for 53 coordination numbers. No formation energy or thermal conductivity was compared.", "properties": {"density": {"bar": "met", "least_change_taken_as_resolved": "12%"}, "Young's modulus": {"bar": "missed, with an error in a change of 21% (23% among films), against a bar of 11% and 64% for predicting no change", "least_change_taken_as_resolved": "26%"}, "refractive index": {"bar": "missed, with an error in a change of 4.1% among films, against a bar of 3.5% and 19% for predicting no change", "least_change_taken_as_resolved": "7%"}, "dielectric constant κ": {"bar": "missed, with an error in a change of 37% (45% among films), against a bar of 15% and 90% for predicting no change", "least_change_taken_as_resolved": "57%"}, "Tauc gap": {"bar": "missed, with an error in a change of 23%, against a bar of 9% and 39% for predicting no change", "least_change_taken_as_resolved": "26%"}, "mean bond length": {"bar": "missed, with an error in a change of 2.7% among films, against a bar of 2% and 22% for predicting no change", "least_change_taken_as_resolved": "4%"}, "mean coordination number": {"bar": "missed, with an error in a change of 13% (15% among films), against a bar of 10% and 69% for predicting no change", "least_change_taken_as_resolved": "17%"}}}, "density_g_per_cm3": {"mean": 4.582, "standard_error": 0.054, "cells": 6}, "youngs_modulus_gpa": {"mean": 81.126, "standard_error": 3.134, "cells": 6}, "refractive_index": {"mean": 2.212, "standard_error": 0.011, "cells": 4}, "static_dielectric_constant": {"mean": 21.626, "standard_error": 0.781, "cells": 4}, "tauc_gap_ev": {"mean": 4.062, "standard_error": 0.054, "cells": 4}, "mean_coordination": {"mean": 5.423, "standard_error": 0.062, "cells": 6}, "mean_bond_length_angstrom": {"mean": 1.914, "standard_error": 0.006, "cells": 6}, "formation_energy_ev_per_atom": {"mean": -2.902, "standard_error": 0.002, "cells": 6}, "reuss_lower_bound_on_youngs_modulus_gpa": 69.786, "neighbours": {"Nb": {"O": {"number": 5.667, "median_distance_angstrom": 1.964}}, "O": {"Nb": {"number": 0.642, "median_distance_angstrom": 1.964}, "Ti": {"number": 1.25, "median_distance_angstrom": 1.917}, "W": {"number": 0.436, "median_distance_angstrom": 1.829}}, "Ti": {"O": {"number": 5.408, "median_distance_angstrom": 1.917}}, "W": {"O": {"number": 5.139, "median_distance_angstrom": 1.829}}}, "spectrum": {"note": "Near and below the gap it includes the defect states that so fast a quench leaves.", "photon_energy_ev": [3.1, 3.6, 4.1, 4.6, 5.1, 5.6, 6.1, 6.6, 7.1], "epsilon_2": [0.0, 0.0, 0.089, 1.384, 4.319, 6.211, 6.403, 5.867, 5.281]}, "notes_on_the_results": {"remarks": ["HSE06's highest filled and lowest empty levels at Γ, which may be a defect's, lie 4.10, 4.06, 4.18, 4.04 eV apart in the cells. It puts the six levels on each side of the gap 1.11 eV further apart, on average, than r²SCAN does.", "Tauc's line is fitted to the cells' mean r²SCAN spectrum of independent electrons, raised by that much, where α is 30,000 to 200,000 cm⁻¹. α first reaches 10,000 cm⁻¹ at 4.15 eV and 100,000 cm⁻¹ at 4.60 eV.", "The cells' own indices are 2.181, 2.234, 2.209, 2.223, and those cells' mean density is 4.543 g/cm³."]}, "run_times": ["melt and quench on the learned potential PET-MAD-S 1.6 (with VASP's single points, to correct its pressure), 6 runs (100 to 103 atoms): 9,106 to 13,223 s each on 4 vCPUs (Intel Xeon).", "r²SCAN+rVV10 relaxation in VASP, 6 runs (100 to 103 atoms): 545 to 9,752 s each on 16 vCPUs (AMD EPYC, Intel Xeon).", "r²SCAN response to a field in VASP, 4 runs (100 to 103 atoms): 3,234 to 5,670 s each on 16 vCPUs (AMD EPYC, Intel Xeon).", "r²SCAN+rVV10 force constants in VASP, 4 runs (100 to 103 atoms): 609 to 1,027 s each on 16 vCPUs (AMD EPYC, Intel Xeon).", "r²SCAN+rVV10 elastic constants in VASP, 6 runs (100 to 103 atoms): 1,532 to 3,253 s each on 16 vCPUs (AMD EPYC, Intel Xeon).", "HSE06 levels in VASP, 4 runs (100 to 103 atoms): 318 to 436 s each on 16 vCPUs (AMD EPYC).", "r²SCAN optical spectrum in VASP, 4 runs (100 to 103 atoms): 626 to 1,045 s each on 16 vCPUs (AMD EPYC, Intel Xeon).", "r²SCAN response to a field in VASP (again, by damped steps, as the Born charges had missed their sum rule) (100 atoms): 5,224 s on 16 vCPUs (AMD EPYC)."]}